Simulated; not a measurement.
{"series": "added X (4.6 per nm², or 1/3 for each (1×1) cell of the unreconstructed face), on bare Ag(111)", "what_changes": "the halogen X", "about": "These values are gathered from the members' own records, and the series may have further members that aren't given here. A pair of members is compared in the methods that have both. The methods disagree on it if two put it in opposite orders, each by more than any stated margin, and it's otherwise too close to tell if one is within that margin. Signs are counted likewise. A percentage is null where the mean size is within the margin. Agreement between methods doesn't show that they're right.", "quantities": [{"quantity": "the mean energy of 1/2 X₂(g) → X(surface), in eV", "methods_and_checks": ["r²SCAN+rVV10, on the lowest structures that a search on learned potentials and DFT's relaxations found. A mean or a change counts from the starting surface. RPBE and rev-vdW-DF2 are single points on the r²SCAN+rVV10 structures and lattice, and of those only rev-vdW-DF2 has dispersion. The cell keeps the untreated lattice, so a modified layer can be strained. Energies have no zero-point, thermal or spin–orbit terms, and none is a barrier. Against measurements, r²SCAN+rVV10 overbound atoms on metals by a mean 12% of their bonds (28% for halogens), where RPBE erred by 5%, and its shifts of levels were off by 38%. Both missed our marks."], "members": [{"member": "F", "note": "The added atoms lie on the surface, and break none of its back bonds.", "r²SCAN+rVV10": -2.88, "RPBE": -2.21, "rev-vdW-DF2": -2.52}, {"member": "Cl", "note": "The added atoms lie on the surface, and break none of its back bonds.", "r²SCAN+rVV10": -2.03, "RPBE": -1.27, "rev-vdW-DF2": -1.68}, {"member": "Br", "note": "The added atoms lie on the surface, and break none of its back bonds.", "r²SCAN+rVV10": -1.97, "RPBE": -1.16, "rev-vdW-DF2": -1.63}, {"member": "I", "note": "The added atoms lie on the surface, and break none of its back bonds.", "r²SCAN+rVV10": -1.88, "RPBE": -0.99, "rev-vdW-DF2": -1.56}], "agreement": {"margin": 0.03, "all methods": {"on_each_member's_sign": {"agree": 4, "disagree": 0}, "on_each_pair's_order": {"agree": 6, "disagree": 0}}, "RPBE against r²SCAN+rVV10": {"on_each_member's_sign": {"agree": 4, "disagree": 0}, "on_each_pair's_order": {"agree": 6, "disagree": 0}, "mean_difference": 0.782, "mean_absolute_difference_as_percent_of_the_mean_size": 35.7, "mean_absolute_difference_in_changes_between_members_as_percent_of_their_mean_size": 23.2}, "rev-vdW-DF2 against r²SCAN+rVV10": {"on_each_member's_sign": {"agree": 4, "disagree": 0}, "on_each_pair's_order": {"agree": 6, "disagree": 0}, "mean_difference": 0.342, "mean_absolute_difference_as_percent_of_the_mean_size": 15.6, "mean_absolute_difference_in_changes_between_members_as_percent_of_their_mean_size": 4.2}}}, {"quantity": "the change of the work function, in eV", "methods_and_checks": ["r²SCAN+rVV10, on the lowest structures that a search on learned potentials and DFT's relaxations found. A mean or a change counts from the starting surface. RPBE and rev-vdW-DF2 are single points on the r²SCAN+rVV10 structures and lattice, and of those only rev-vdW-DF2 has dispersion. The cell keeps the untreated lattice, so a modified layer can be strained. Energies have no zero-point, thermal or spin–orbit terms, and none is a barrier. Against measurements, r²SCAN+rVV10 overbound atoms on metals by a mean 12% of their bonds (28% for halogens), where RPBE erred by 5%, and its shifts of levels were off by 38%. Both missed our marks."], "members": [{"member": "F", "r²SCAN+rVV10": 1.45, "RPBE": 1.44, "rev-vdW-DF2": 1.42}, {"member": "Cl", "r²SCAN+rVV10": 1.28, "RPBE": 1.29, "rev-vdW-DF2": 1.14}, {"member": "Br", "r²SCAN+rVV10": 0.99, "RPBE": 0.99, "rev-vdW-DF2": 0.82}, {"member": "I", "r²SCAN+rVV10": 0.53, "RPBE": 0.54, "rev-vdW-DF2": 0.36}], "agreement": {"margin": 0.03, "all methods": {"on_each_member's_sign": {"agree": 4, "disagree": 0}, "on_each_pair's_order": {"agree": 6, "disagree": 0}}, "RPBE against r²SCAN+rVV10": {"on_each_member's_sign": {"agree": 4, "disagree": 0}, "on_each_pair's_order": {"agree": 6, "disagree": 0}, "mean_difference": 0.0025, "mean_absolute_difference_as_percent_of_the_mean_size": 0.7, "mean_absolute_difference_in_changes_between_members_as_percent_of_their_mean_size": 2.3}, "rev-vdW-DF2 against r²SCAN+rVV10": {"on_each_member's_sign": {"agree": 4, "disagree": 0}, "on_each_pair's_order": {"agree": 6, "disagree": 0}, "mean_difference": -0.128, "mean_absolute_difference_as_percent_of_the_mean_size": 12.0, "mean_absolute_difference_in_changes_between_members_as_percent_of_their_mean_size": 14.8}}}, {"quantity": "the energy to take off Ag(g), in eV", "methods_and_checks": ["r²SCAN+rVV10. Each value is one local removal from the lowest structure that a search found, with ligands from within 5 Å. What stays behind was only relaxed, so a value is an upper bound, and can jump by several eV between members with the atom that was within reach and how well its hole heals. All the methods share those structures, so their agreement doesn't make such a jump a trend in etching. None has been checked against a measurement. RPBE and rev-vdW-DF2 are single points on the r²SCAN+rVV10 structures and lattice, and of those only rev-vdW-DF2 has dispersion. The cell keeps the untreated lattice, so a modified layer can be strained. Energies have no zero-point, thermal or spin–orbit terms, and none is a barrier."], "members": [{"member": "F", "note": "Bonds cut: 9 Ag–Ag and 1 Ag–F.", "r²SCAN+rVV10": 3.67, "RPBE": 2.06, "rev-vdW-DF2": 3.13}, {"member": "Cl", "note": "Bonds cut: 9 Ag–Ag and 1 Ag–Cl.", "r²SCAN+rVV10": 3.54, "RPBE": 2.23, "rev-vdW-DF2": 3.11}, {"member": "Br", "note": "Bonds cut: 9 Ag–Ag and 1 Ag–Br.", "r²SCAN+rVV10": 3.53, "RPBE": 2.2, "rev-vdW-DF2": 3.1}, {"member": "I", "note": "Bonds cut: 9 Ag–Ag and 1 Ag–I.", "r²SCAN+rVV10": 3.55, "RPBE": 2.16, "rev-vdW-DF2": 3.1}], "agreement": {"margin": 0.03, "all methods": {"on_each_member's_sign": {"agree": 4, "disagree": 0}, "on_each_pair's_order": {"agree": 0, "disagree": 3, "too_close_to_tell": 3}}, "RPBE against r²SCAN+rVV10": {"on_each_member's_sign": {"agree": 4, "disagree": 0}, "on_each_pair's_order": {"agree": 0, "disagree": 3, "too_close_to_tell": 3}, "mean_difference": -1.41, "mean_absolute_difference_as_percent_of_the_mean_size": 39.5, "mean_absolute_difference_in_changes_between_members_as_percent_of_their_mean_size": 223.3}, "rev-vdW-DF2 against r²SCAN+rVV10": {"on_each_member's_sign": {"agree": 4, "disagree": 0}, "on_each_pair's_order": {"agree": 0, "disagree": 0, "too_close_to_tell": 6}, "mean_difference": -0.462, "mean_absolute_difference_as_percent_of_the_mean_size": 12.9, "mean_absolute_difference_in_changes_between_members_as_percent_of_their_mean_size": 81.4}}}, {"quantity": "the energy to take off AgX(g), in eV", "methods_and_checks": ["r²SCAN+rVV10. Each value is one local removal from the lowest structure that a search found, with ligands from within 5 Å. What stays behind was only relaxed, so a value is an upper bound, and can jump by several eV between members with the atom that was within reach and how well its hole heals. All the methods share those structures, so their agreement doesn't make such a jump a trend in etching. None has been checked against a measurement. RPBE and rev-vdW-DF2 are single points on the r²SCAN+rVV10 structures and lattice, and of those only rev-vdW-DF2 has dispersion. The cell keeps the untreated lattice, so a modified layer can be strained. Energies have no zero-point, thermal or spin–orbit terms, and none is a barrier."], "members": [{"member": "Cl", "note": "Bonds cut: 9 Ag–Ag and 2 Ag–Cl. It had 1 of its 1 ligand already. With the rest in its lowest known form it would be 3.58 eV in r²SCAN+rVV10.", "r²SCAN+rVV10": 3.75, "RPBE": 1.85, "rev-vdW-DF2": 3.16}, {"member": "Br", "note": "Bonds cut: 9 Ag–Ag and 2 Ag–Br. It had 1 of its 1 ligand already. With the rest in its lowest known form it would be 3.64 eV in r²SCAN+rVV10.", "r²SCAN+rVV10": 3.83, "RPBE": 1.85, "rev-vdW-DF2": 3.24}, {"member": "I", "note": "Bonds cut: 9 Ag–Ag and 2 Ag–I. It had 1 of its 1 ligand already. With the rest in its lowest known form it would be 3.76 eV in r²SCAN+rVV10.", "r²SCAN+rVV10": 3.93, "RPBE": 1.78, "rev-vdW-DF2": 3.33}], "agreement": {"margin": 0.03, "all methods": {"on_each_member's_sign": {"agree": 3, "disagree": 0}, "on_each_pair's_order": {"agree": 0, "disagree": 2, "too_close_to_tell": 1}}, "RPBE against r²SCAN+rVV10": {"on_each_member's_sign": {"agree": 3, "disagree": 0}, "on_each_pair's_order": {"agree": 0, "disagree": 2, "too_close_to_tell": 1}, "mean_difference": -2.01, "mean_absolute_difference_as_percent_of_the_mean_size": 52.4, "mean_absolute_difference_in_changes_between_members_as_percent_of_their_mean_size": 138.9}, "rev-vdW-DF2 against r²SCAN+rVV10": {"on_each_member's_sign": {"agree": 3, "disagree": 0}, "on_each_pair's_order": {"agree": 3, "disagree": 0}, "mean_difference": -0.593, "mean_absolute_difference_as_percent_of_the_mean_size": 15.5, "mean_absolute_difference_in_changes_between_members_as_percent_of_their_mean_size": 5.6}}}]}